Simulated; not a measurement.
{"film": "amorphous In–Ga oxide (In:Ga = 1:2)", "defect": "one added F", "series": "Added F atoms in amorphous In–Ga oxide (In:Ga = 1:2), from site to site", "method": "Plane-wave PAW DFT in our DFT code, at the one k-point (¼, ¼, ¼) and at the film's own fixed lattice. r²SCAN found the structures, with the middle of a smooth cutoff at 330 eV in the searches and then at 540 eV. HSE06, DD-PBE0 and HISS are single points at those structures, at 510 eV. DD-PBE0 has 1/ε∞ = 0.284 of exact exchange, by the film's calculated ε∞, and HISS is a double range-separated hybrid. An even number of electrons was relaxed without spin, and then tested for a lower magnetic state in r²SCAN, but not in the hybrids. \"HSE06, relaxed\" is no single point, but has each structure converged again in HSE06. At each charge DFT relaxed starting structures about the site. Where a first round of those gave a form of the wanted sort, with an even number of electrons, a learned potential proposed more. The lowest form of that sort was taken, which needn't be the lowest in the cell. Where hops were searched, it then settled, step by step, into any lower minimum that it reaches with its charge kept, either over less than 0.2 eV or, if that minimum is no hop away, by a way no higher than its lowest hop. The film wasn't annealed about it. Only the ion F⁻ was searched, between the film's atoms or in the place of an O that it pushes out. The first starts lay within about 3.5 Å of the chosen O, and were followed wherever they relaxed to. A formation energy has the Fermi level at the same method's conduction edge, counts F from ½F₂ at rest, and has Kumagai and Oba's correction for a charge's images. The edges are from a 2×2×2 mesh through Γ. Electrons that spread over more than a quarter of the atoms are the band's, and give no value. Atoms' charges and spins, lengths and harmonic wavenumbers are r²SCAN's, the last with all but the defect's own atoms held. A free energy adds the ideal gases, those atoms' modes and an O₂'s spin states, less the chosen O's three modes for each O of the film that those atoms include or replace, and no other change in the film's vibrations or edges. To see whether the glass itself had relaxed, each of r²SCAN's forms was undone and relaxed, which can miss a gain. A form one hop away wasn't, and may include one. It's the end of a hop that was recorded, and others may end lower. In, Ga and Zn count as bonded to O, F or N within 2.65, 2.35 and 2.5 Å, and to Cl within 0.35 more. Two anions are bonded within 2.1 Å, or 2.3 with Cl. A metal's count of O leaves out an added O₂. Its bond to O is broken or made if it passes that length by 0.15 Å on both sides. Coordinates are in Å from the middle of the defect's anions, or from the O that has most of a lone hole, as are a form's distances to the chosen site and to other forms. The film's change leaves out any atom that is added or taken out, with its bonds.", "film's_making": "The film is modelled by 8 cubic, periodic and stoichiometric cells of 180 atoms, with no surface and no hydrogen of their own. A learned potential cooled each from a melt, at 10 K/ps from 1,900 to 700 K, at no pressure. r²SCAN relaxed the cells to zero pressure, though a cube keeps a shear stress of about 1 GPa, and aged them: it put a vacancy (neutral, and +2) or a proton at each O, or a hydride beside each metal atom, relaxed, undid that and relaxed again, and kept any form that was over 0.04 eV lower with no O–O or metal–metal bond. A wider search can still find lower ones. A sputtered or ALD film isn't made so, and its structure may differ.", "known_errors": "At 30 sites of ten such defects in three compositions, r²SCAN's search was repeated with up to twice the starts and other random shakes. Of their 55 forms, 51 kept their energy within 0.05 eV. The other four differed by 0.3 to 0.5 eV (20 to 35% of r²SCAN's mean gap), two each way, so a search can miss a lower form. In cells four times as large, relaxed again in r²SCAN at the lower cutoff and with no new search, 55 formation energies moved by 0.13 eV, and 39 levels by 0.12 (root mean squares; both about 9% of that gap). Those of charged added O, of two holes and of two trapped electrons moved by up to 0.5. At the same structures, 16 r²SCAN levels differed in VASP by 0.04 eV, and 47 formation energies by 0.08 (root mean squares; 3 and 6% of that gap).", "lab_check": "No energy or level of this defect in an amorphous film was compared with a measurement, so those and their trends with composition are unchecked. In crystals, the enthalpies of making ZnF₂ and GaF₃ from their metals' oxides and F₂, with O₂ given off, were compared with measured ones, at 298 K and with r²SCAN's harmonic modes. HSE06's were 2.5% off (0.05 eV for each F; a root mean square), within our bar of 0.2 eV, r²SCAN's and DD-PBE0's 3%, and HISS's 6%. HSE06's gap of amorphous InGaZnO₄ is 21% under measured ones, and DD-PBE0's and HISS's are 8 to 9% over.", "cell": {"atoms": "In24 Ga48 O108", "side_Å": 12.97, "film's_density_g/cm³": 5.82}, "site": "cell 3, site 99, an O that was chosen at random, apart from its cell's others", "cell's_gap_eV": {"r²SCAN": 1.88, "HSE06": 2.96, "DD-PBE0": 3.99, "HISS": 3.95, "HSE06, relaxed": 3.03}, "calculated_static_permittivity_in_the_correction": 12.8, "charges": [{"charge": "−1", "starting_structures": "45", "it_is": "a fluoride ion", "its_anions": [{"atom": "F", "its_metals_(and_how_many_O_each_has)": "Ga at 1.95 Å (4 O), In at 2.13 Å (5 O)", "Bader_charge_e": -0.79}], "from_the_chosen_site_Å": 3.98, "film's_change": {"furthest_move": "O by 0.75 Å", "move_over_0.5_Å": "2 O", "bonds_broken": "1 In–O"}, "atoms_within_3.5_Å_xyz": "F 0.00 0.00 0.00; Ga -0.60 1.67 0.80; In -0.61 -1.16 -1.67; O -1.90 0.55 1.53; O 1.15 2.28 0.21; O 2.35 -0.65 -0.80; O -1.36 0.82 -2.28; O 0.59 -0.50 2.81; In 2.80 0.75 0.68; O -2.34 -1.80 -0.51; O 0.48 -2.82 -0.91; Ga -1.25 -0.68 2.69; Ga 2.00 -2.29 0.13; O -1.71 2.94 -0.02; O 2.77 -1.24 1.64; O 1.46 1.80 -2.56; Ga 2.42 0.10 -2.46; O 0.91 -0.63 -3.31; O 0.07 2.48 2.47", "its_own_atoms'_wavenumbers_cm⁻¹": [436, 298, 208], "formation_energy_eV": {"r²SCAN": -2.87, "HSE06": -2.9, "DD-PBE0": -3.42, "HISS": -3.69, "HSE06, relaxed": -2.93}, "of_which_the_images'_correction_in_r²SCAN_eV": 0.12, "to_add_for_a_free_energy_eV": {"against": "1 bar of F₂", "100 °C": 0.34}}], "note_on_the_runs": "A run of rough relaxations has up to four, with the time of all and the steps of the longest.", "run_times": ["rough r²SCAN relaxations of a search, in our DFT code, 13 runs (180 to 181 atoms): 85 to 1,678 s each on 4 vCPUs (AMD EPYC, Intel Xeon).", "relaxations with a learned potential, and not DFT (181 atoms): 7 s on one shared H100.", "r²SCAN relaxation and single point, in our DFT code, 2 runs (180 to 181 atoms): 154 to 275 s each on 8 vCPUs (AMD EPYC).", "single points in HSE06, DD-PBE0, HISS, with the search for lower states, in our DFT code (181 atoms): 54 s on one H100.", "HSE06 relaxation and single point, in our DFT code (181 atoms): 22 s on one H100.", "r²SCAN force constants by finite differences, in our DFT code, 2 runs (180 to 181 atoms): 264 to 505 s each on 8 vCPUs (AMD EPYC, Intel Xeon).", "the molecule F₂ in each method, with its modes, in our DFT code (2 atoms): 392 s on 8 vCPUs (Intel Xeon).", "rough r²SCAN relaxations of a search, in our DFT code (180 atoms): 57 s on 8 vCPUs (AMD EPYC).", "single points in HSE06, DD-PBE0, HISS, with the search for lower states, in our DFT code (180 atoms): 37 s on one H200.", "HSE06 relaxation and single point, in our DFT code (180 atoms): 19 s on one H200.", "single points in r²SCAN, HSE06, DD-PBE0, HISS, with the search for lower states, in our DFT code (180 atoms): 122 s on one H200.", "single points in HSE06, with the search for lower states, in our DFT code (180 atoms): 35 s on one H200."]}